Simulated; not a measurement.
{"formula": "Ba2InIrO6", "space_group": "C2/m", "property": "effective masses", "method": {"name": "r²SCAN without spin–orbit coupling or phonons, as the bare bands' conductivity masses, averaged over each edge's carriers at 300 K", "program": "The DFT code and BoltzTraP2 26.3.1", "known_error": "We have no test on magnets or on bands as narrow as its electrons' and holes', whose masses depend strongly on the functional, and whose real carriers often hop as small polarons."}, "notes": ["A carrier's mass is the harmonic mean over directions.", "The distance to the next band is the least at one k-point, among the states within 0.1 eV of the edge.", "A density-of-states mass is that of one band with both spins which would hold as many carriers.", "The moments are held in their order, which a real crystal may have lost at 300 K. Another order, even of nearly the same energy, can halve or double a heavy mass.", "Coordinates of k are in the reciprocal axes of the conventional cell.", "The remaining notes are on the crystal's structure and ground state.", "A real form can lie above another if it is made at high pressure or temperature. DFT can also misrank two forms, as r²SCAN puts rutile above anatase, and hcp Co above bcc.", "With spin–orbit coupling a gap in r²SCAN is usually too narrow, so it needn't be nearer the real one than the gap without.", "The magnetic orders were compared without spin–orbit coupling, which is strong on Ir, and can change which is lowest.", "r²SCAN can choose the wrong magnetic order, or give one to a crystal that really has none."], "caution": "Some of these results are doubtful; see the notes after them.", "values": {"electron_mass_mₑ": 3.9, "electron_masses_by_direction_mₑ": {"along b": 2.5, "at 13° from the normal to the ab plane": 4.6, "at 13° from a": 6.8}, "electron_density_of_states_mass_mₑ": 3.3, "effective_density_of_conduction_states_at_300_K_per_cm3": 1.5e+20, "conduction_bottom_at": "zone-boundary point k = (1, 0, 0)", "distance_to_the_next_conduction_band_of_its_spin_eV": 0.03, "distance_to_the_conduction_bottom_of_the_other_spin_eV": 1.81, "hole_mass_mₑ": 4.9, "hole_masses_by_direction_mₑ": {"along c": 4.2, "along b": 5.1, "along a": 5.4}, "hole_density_of_states_mass_mₑ": 4.0, "effective_density_of_valence_states_at_300_K_per_cm3": 2e+20, "valence_top_at": "near k = (0.99, 0.22, −0.5)", "distance_to_the_next_valence_band_of_its_spin_eV": 0.0, "distance_to_the_valence_top_of_the_other_spin_eV": 0.33}, "structure": {"cell": {"a": 10.168, "b": 5.855, "c": 14.577, "beta": 90.35}, "sites": [["Ba", "4i", 0.0037, 0, 0.758], ["Ba", "4i", 0.3327, 0, 0.9085], ["Ba", "4i", 0.3412, 0, 0.5999], ["In", "2a", 0, 0, 0], ["In", "4i", 0.325, 0, 0.3513], ["Ir", "2c", 0, 0, 0.5], ["Ir", "4i", 0.3354, 0, 0.1587], ["O", "4i", 0.1304, 0, 0.3994], ["O", "4i", 0.1779, 0, 0.0791], ["O", "4i", 0.4843, 0, 0.2492], ["O", "8j", 0.0796, 0.2578, 0.9131], ["O", "8j", 0.1021, 0.2384, 0.5626], ["O", "8j", 0.2435, 0.2682, 0.7597]], "relaxed_in": "r²SCAN", "starting_structure": "a measured one from the Crystallography Open Database"}, "ground_state": {"method": "r²SCAN", "program": "dft", "energy_above_hull_meV_per_atom": 16, "magnetic_order": "ferromagnetic"}, "notes_on_the_results": {"notes": ["Spin–orbit coupling, which is left out, takes much of r²SCAN's gap, so the real masses may be far from these, and even several times lighter.", "The gap of these bands, 0.12 eV, is well under HSE06's, 1.21, but HSE06 can overstate the gaps of such compounds, so either may be the nearer.", "The real crystal may be a metal, without these band edges.", "The remaining notes are on the crystal's structure and ground state.", "The crystal's relaxation began in space group P-3m1 with 30 atoms in the primitive cell, and didn't keep that symmetry.", "The crystal lies 16 meV per atom above another structure of this formula, one from Alexandria in space group Fm-3m.", "Without a U, the gap in r²SCAN of a compound with moments on an open d shell can be several times too narrow.", "By the formula's charges, its Ir has four 5d electrons, and in an octahedron spin–orbit coupling usually leaves such an ion with no moment (J = 0). So the real crystal may well have no moments on Ir, and no order of them. In our tests K₂OsBr₆ and Ba₂YIrO₆ kept their moments even with the coupling, though both are really non-magnetic (Warzanowski et al., doi:10.1103/PhysRevB.108.125120, 2023; and Hammerath et al., arXiv:1707.06027, 2017)."]}, "run_times": {"this_property": ["r²SCAN single point with band energies, 7 runs (30 atoms, 120 k-points, spin-polarised): from 35 s (bands at 8 k-points) to 2.3 min (bands at 320 k-points) on 16 vCPUs (AMD EPYC), summing to 9.6 min.", "BoltzTraP2, band interpolation and Boltzmann transport (30 atoms, 11 bands, 542 irreducible k-points): 21 s on 4 vCPUs (AMD EPYC).", "Together these used 2.6 vCPU-hours."]}}